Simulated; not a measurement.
{"formula": "BaCuGa", "space_group": "P2_13", "property": "optical response and colour of a metal", "method": {"name": "r²SCAN", "program": "dft", "known_error": "In our tests on 21 metals, its reflectance near 633 nm missed the measured one by 4 percentage points in the median, but by 19 to 28 in copper, TiN and AuAl₂, and in an earlier test by 38 in VN."}, "notes": ["The spectrum is that of independent particles, without local fields or spin–orbit coupling. The free electrons' damping isn't calculated, but taken as 0.1 eV. The transitions between bands are smeared by 0.1 eV, and their lifetimes, which would smooth peaks and dips, are left out.", "A reflectance is a flat surface's at normal incidence, and the colour is that of its mirror reflection in daylight. They and ε are means over polarisations. The film is free-standing and has that mean ε, and the sunlight is AM1.5G. The sphere is far smaller than the wavelength, and a value for a range is a mean over photon energy. The dip is the lowest clear local minimum from 390 to 750 nm, and its place is only rough.", "r²SCAN puts the filled d bands of Cu too high, so any transitions from them begin too low, in a true metal by some tenths of an eV.", "The lowest plasmon is taken as the first energy at which ε₁ rises through zero with an ε₂ under 2, or under 5 if that zero is sharp. The strongest peak of energy loss can lie far higher. Over 8 eV ε₁ often grazes zero, so the plasmon can be many eV wide, and another zero could have counted. Its energy hasn't been tested against measurement."], "values": {"unscreened_plasma_energy_of_free_electrons_eV": 1.72, "lowest_plasmon_eV": 10.32, "interband_onset_eV": null, "reflectance_percent": {"450 nm": 53, "550 nm": 56, "633 nm": 56, "650 nm": 58}, "permittivity_at_633_nm": {"ε1": -3.1, "ε2": 19}, "dip_in_reflectance": {"wavelength_nm": 400, "reflectance_percent": 43}, "interband_ε2": {"0.5 eV": 46, "0.75 eV": 37, "1 eV": 30, "1.25 eV": 26, "1.5 eV": 30, "2 eV": 19, "3 eV": 8.0, "5 eV": 3.1}, "plasmonic_quality_−ε1/ε2_at_633_nm": 0.16, "colour_CIELAB": {"L*": 80, "a*": -2, "b*": 2, "C*": 3}, "sunlight_absorbed_by_an_opaque_piece_percent": 44, "daylight_through_a_10_nm_film_percent": 25, "absorption_of_a_small_sphere_in_water_um2_per_um3": {"400 to 700 nm": 21, "700 to 1350 nm": 4.6}, "mean_interband_ε2_from_800_to_2500_nm": 32}, "structure": {"cell": {"a": 6.752}, "sites": [["Ba", "4a", 0.1063, 0.1063, 0.1063], ["Cu", "4a", 0.8413, 0.8413, 0.8413], ["Ga", "4a", 0.4045, 0.4045, 0.4045]], "relaxed_in": "r²SCAN", "starting_structure": "a calculated one from the Alexandria database"}, "ground_state": {"method": "r²SCAN", "program": "dft", "energy_above_hull_meV_per_atom": 0, "magnetic_order": "none"}, "notes_on_the_results": {"notes": ["The mean ε₁ first rises through zero at 0.15 eV, but with an ε₂ of 97 that is too damped to count as a plasmon. The lowest zero that is sharp, or has little loss, is the plasmon at 10.32 eV.", "Up to 8 eV, the mean ε₂ of the transitions between bands has a local peak of 3.1 at 6.5 eV. It is already over 1 at 0.3 eV, the lowest energy that is looked at, so no onset is given. A clear window, in which it stays under 1 just above the plasmon, is looked for only where the plasmon lies under 5 eV.", "The absorption of a small sphere of it in water has no strong, clear peak between 0.5 and 5 eV, but rises to 167 μm² per μm³ by 5 eV. The sphere's plasmon needs ε₁ near −3.5 and a small ε₂."]}, "run_times": {"this_property": ["r²SCAN single point with independent-particle optics (12 atoms, 250 k-points, 190 bands, k·p interpolation between the k-points): 2.2 min on 4 vCPUs (AMD EPYC)."]}}